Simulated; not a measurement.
{"material": "amorphous Pr₀.₆Sc₀.₄O₁.₅ on 4H-SiC", "family": "amorphous insulators on GaN and silicon carbide", "design": {"channel": "4H-SiC", "host": "Pr", "guest": "Sc", "share": 0.4, "nitrogen": 0}, "what": "one cell of amorphous Pr₀.₆Sc₀.₄O₁.₅", "formula": "Pr24Sc16O60", "method": "Quenched from the melt with the learned potential PET-MAD, which also gave the vibrations, and relaxed with its cell in r²SCAN (our DFT code). The gap with vibrations is from one snapshot, so its difference from the gap at rest is noisy. A gap is at Γ. It passes over one filled level for every 20 anions, and up to as many empty ones that are spread over fewer than ten atoms. The optical permittivity is from r²SCAN in VASP.", "check_against_measurements": {"summary": "Barriers for holes were compared with 18 photoemission values from three groups, mostly of simple oxides on GaN. A change of insulator within one group's values was 0.63 eV off, against 1.03 eV for predicting no change, but among the metal oxides alone it was hardly better than predicting no change. Barriers for electrons failed the same check (1.6 eV off, no better than no change), and oxynitrides, the interface's own dipole and the other properties are unchecked.", "properties": {"barrier for holes": {"bar": "missed, with an error in a change of 0.63 eV, where 0.5 was allowed and predicting no change gives 1.03", "least_change_taken_as_resolved": "0.65 eV"}}, "failed": {"barrier for electrons": "an error in a change of 1.63 eV, against a bar of 0.50 and 1.60 for predicting no change"}}, "known_limit": "Against 12 measured cases on GaN and SiC, ten of this method's conduction edges were within about 0.8 eV, as often high as low. MgO's was about 3 eV too low, and that of an oxide of Al and Ti 1.5 eV too high. So a change in the barrier for electrons between insulators was no better than predicting none. Where our DFT code holds a lanthanide's 4f shell in the core, it uses pslibrary's PAW files with an added f projector. That projector was set by agreement with VASP, so a repeat in VASP isn't wholly independent.", "caveats": ["The learned potential treated Pr as La. DFT has Pr with its 4f shell in the core, so the edges leave out any 4f levels.", "By our own rule, a cell is partly crystallised if its cations' strongest Bragg peak is over half a perfect crystal's. Glassy ones have 0.15 to 0.4 of it, and some lie between.", "The hybrid's gaps of these glasses can miss those of real films by about 2 eV either way. Silica's is 9.9 eV against a measured 8.9 (Afanas'ev and Stesmans, 2000), and MgO's barriers on GaN are 2.3 eV for holes and 0.1 for electrons, against a measured 1.2 and 2.8 (Supardan and colleagues, 2019)."], "quench_ps": 13.8, "partly_crystallised": false, "density_g_cm3": 5.432, "optical_permittivity_zz": 4.16, "gap_ev": {"r2scan": 3.935, "hse06": 4.946, "dielectric_dependent_pbe0": 5.611, "dielectric_dependent_pbe0_with_vibrations": 4.98}, "cations": {"Pr": {"anions_around": 6.667, "median_bond_angstrom": 2.455}, "Sc": {"anions_around": 5.25, "median_bond_angstrom": 2.079}}, "largest_force_left_ev_angstrom": 0.027, "structure_from_learned_potential": {"lattice_angstrom": [[11.674, 0.0, 0.0], [0.0, 11.674, 0.0], [0.0, 0.0, 11.674]], "sites_fractional": [["O", 0.289, 0.4315, 0.0958], ["Sc", 0.9965, 0.217, 0.5944], ["O", 0.0864, 0.7011, 0.5694], ["O", 0.5564, 0.7273, 0.1471], ["Pr", 0.0681, 0.7705, 0.1381], ["Sc", 0.5325, 0.7221, 0.4633], ["O", 0.6037, 0.2898, 0.3114], ["Pr", 0.159, 0.5275, 0.9704], ["O", 0.5494, 0.0709, 0.6274], ["O", 0.061, 0.3828, 0.63], ["Pr", 0.1657, 0.0631, 0.0881], ["O", 0.6254, 0.6032, 0.3614], ["Sc", 0.9887, 0.7325, 0.4385], ["O", 0.8489, 0.3328, 0.2435], ["O", 0.8457, 0.1224, 0.5632], ["Pr", 0.2585, 0.4173, 0.6935], ["Pr", 0.9925, 0.2613, 0.9184], ["Pr", 0.3928, 0.8514, 0.2151], ["O", 0.9209, 0.5508, 0.4603], ["Pr", 0.1948, 0.9885, 0.7091], ["O", 0.4238, 0.9139, 0.0258], ["O", 0.4654, 0.587, 0.59], ["Sc", 0.5421, 0.9158, 0.7226], ["Pr", 0.8953, 0.5333, 0.2418], ["O", 0.4303, 0.4543, 0.8608], ["O", 0.808, 0.8092, 0.8912], ["O", 0.1972, 0.9145, 0.2166], ["O", 0.2261, 0.5076, 0.4881], ["O", 0.7032, 0.4806, 0.0996], ["Sc", 0.5658, 0.6229, 0.7296], ["Sc", 0.3542, 0.3299, 0.9642], ["O", 0.9846, 0.283, 0.435], ["Pr", 0.8489, 0.4445, 0.7045], ["O", 0.0111, 0.5632, 0.0923], ["O", 0.9062, 0.6347, 0.7388], ["O", 0.9085, 0.2514, 0.7426], ["O", 0.1568, 0.9582, 0.9104], ["O", 0.5891, 0.8602, 0.3742], ["O", 0.7149, 0.4336, 0.5259], ["Sc", 0.6997, 0.7711, 0.2501], ["Pr", 0.3119, 0.7947, 0.9047], ["Pr", 0.8338, 0.0662, 0.1196], ["Pr", 0.6175, 0.371, 0.9072], ["O", 0.3833, 0.7082, 0.37], ["O", 0.1953, 0.3358, 0.8811], ["O", 0.0806, 0.4328, 0.2928], ["Sc", 0.4425, 0.0632, 0.9289], ["O", 0.5139, 0.3384, 0.0843], ["Pr", 0.8547, 0.615, 0.9589], ["Sc", 0.5091, 0.2188, 0.696], ["O", 0.3389, 0.1632, 0.0447], ["O", 0.9754, 0.8667, 0.7313], ["O", 0.6885, 0.5408, 0.8212], ["O", 0.9297, 0.4416, 0.8919], ["O", 0.5193, 0.7607, 0.8213], ["O", 0.0091, 0.1921, 0.11], ["O", 0.8209, 0.6965, 0.1488], ["Pr", 0.149, 0.0199, 0.395], ["Pr", 0.7685, 0.0992, 0.7583], ["O", 0.4096, 0.4393, 0.3036], ["O", 0.2627, 0.6939, 0.09], ["O", 0.1814, 0.1834, 0.2709], ["Pr", 0.5123, 0.4283, 0.4691], ["O", 0.7082, 0.9135, 0.1529], ["O", 0.9898, 0.9054, 0.4251], ["Sc", 0.6944, 0.3191, 0.1576], ["O", 0.6011, 0.0056, 0.8741], ["Pr", 0.8003, 0.9531, 0.4601], ["Sc", 0.0681, 0.7061, 0.7432], ["O", 0.4559, 0.2216, 0.856], ["Sc", 0.8171, 0.7862, 0.7227], ["O", 0.6627, 0.2809, 0.7328], ["O", 0.049, 0.731, 0.9264], ["O", 0.3822, 0.9777, 0.7936], ["Sc", 0.9796, 0.9065, 0.9052], ["O", 0.2737, 0.9303, 0.5138], ["O", 0.6867, 0.6826, 0.6146], ["Pr", 0.2816, 0.7118, 0.5556], ["O", 0.804, 0.0875, 0.3193], ["Sc", 0.7541, 0.5978, 0.4814], ["O", 0.2259, 0.7988, 0.7296], ["O", 0.4753, 0.8311, 0.585], ["O", 0.9846, 0.9381, 0.0817], ["O", 0.7208, 0.9179, 0.6665], ["O", 0.907, 0.066, 0.8999], ["Pr", 0.4606, 0.9961, 0.4679], ["Pr", 0.3934, 0.2406, 0.2277], ["Sc", 0.0636, 0.4511, 0.4732], ["Pr", 0.2424, 0.5473, 0.274], ["O", 0.1273, 0.1181, 0.5797], ["Pr", 0.7753, 0.2572, 0.4199], ["O", 0.0748, 0.6721, 0.3095], ["O", 0.3985, 0.0476, 0.2931], ["O", 0.8132, 0.7474, 0.3969], ["O", 0.7412, 0.2294, 0.0223], ["Sc", 0.0328, 0.2741, 0.2638], ["Pr", 0.5189, 0.5339, 0.1631], ["O", 0.4123, 0.3073, 0.5915], ["Pr", 0.6303, 0.841, 0.9898], ["O", 0.1922, 0.5794, 0.7795]]}, "structure_after_r2scan": {"lattice_angstrom": [[11.288, -0.364, 0.287], [-0.364, 11.668, -0.309], [0.287, -0.309, 11.774]], "sites_fractional": [["O", 0.3165, 0.4577, 0.0806], ["Sc", 0.004, 0.2243, 0.5936], ["O", 0.0965, 0.6537, 0.562], ["O", 0.5625, 0.7378, 0.1939], ["Pr", 0.0553, 0.7821, 0.1461], ["Sc", 0.5424, 0.738, 0.3901], ["O", 0.5885, 0.2617, 0.3148], ["Pr", 0.1759, 0.5438, 0.9757], ["O", 0.5669, 0.0734, 0.6163], ["O", 0.0657, 0.401, 0.6285], ["Pr", 0.1513, 0.0736, 0.079], ["O", 0.6212, 0.5974, 0.4041], ["Sc", 0.9969, 0.7191, 0.4522], ["O", 0.8415, 0.3182, 0.2501], ["O", 0.8461, 0.1261, 0.5689], ["Pr", 0.2693, 0.4227, 0.6944], ["Pr", 0.9572, 0.3007, 0.9426], ["Pr", 0.3756, 0.8596, 0.1929], ["O", 0.9078, 0.5447, 0.4482], ["Pr", 0.1872, 0.9866, 0.6959], ["O", 0.4192, 0.9167, 0.012], ["O", 0.4317, 0.5573, 0.627], ["Sc", 0.5404, 0.9099, 0.7036], ["Pr", 0.9001, 0.5221, 0.2388], ["O", 0.443, 0.4503, 0.8439], ["O", 0.8066, 0.8037, 0.8878], ["O", 0.1877, 0.9292, 0.2009], ["O", 0.2511, 0.5021, 0.4701], ["O", 0.7145, 0.4838, 0.1355], ["Sc", 0.5288, 0.5965, 0.7689], ["Sc", 0.3506, 0.3295, 0.9563], ["O", 0.9753, 0.2959, 0.4442], ["Pr", 0.848, 0.4277, 0.6892], ["O", 0.9894, 0.5013, 0.0515], ["O", 0.9119, 0.6174, 0.7542], ["O", 0.9294, 0.2539, 0.7524], ["O", 0.1546, 0.9649, 0.9015], ["O", 0.6517, 0.8793, 0.3684], ["O", 0.6997, 0.4117, 0.5277], ["Sc", 0.7208, 0.8228, 0.2135], ["Pr", 0.2862, 0.8088, 0.8906], ["Pr", 0.8309, 0.083, 0.1151], ["Pr", 0.6313, 0.3682, 0.9109], ["O", 0.3688, 0.7235, 0.3534], ["O", 0.1931, 0.3509, 0.8856], ["O", 0.0846, 0.4328, 0.29], ["Sc", 0.4429, 0.0638, 0.9165], ["O", 0.5226, 0.3324, 0.0819], ["Pr", 0.8454, 0.6187, 0.9598], ["Sc", 0.5182, 0.2225, 0.6881], ["O", 0.3349, 0.1706, 0.0375], ["O", 0.9893, 0.854, 0.7285], ["O", 0.6179, 0.6065, 0.9428], ["O", 0.8256, 0.4342, 0.8814], ["O", 0.4863, 0.7633, 0.8002], ["O", 0.0117, 0.2086, 0.1069], ["O", 0.847, 0.7112, 0.1661], ["Pr", 0.1727, 0.0235, 0.3894], ["Pr", 0.7731, 0.0982, 0.7621], ["O", 0.4223, 0.4437, 0.2863], ["O", 0.2604, 0.7051, 0.0935], ["O", 0.1798, 0.1865, 0.2717], ["Pr", 0.4958, 0.4298, 0.4644], ["O", 0.687, 0.9337, 0.1088], ["O", 0.0094, 0.8873, 0.4123], ["Sc", 0.6831, 0.3204, 0.1681], ["O", 0.5996, 0.0021, 0.8585], ["Pr", 0.8239, 0.9459, 0.477], ["Sc", 0.074, 0.6938, 0.7387], ["O", 0.4647, 0.2229, 0.851], ["Sc", 0.8187, 0.7666, 0.7107], ["O", 0.6793, 0.2816, 0.7345], ["O", 0.056, 0.7317, 0.9362], ["O", 0.3794, 0.9828, 0.7789], ["Sc", 0.9695, 0.9081, 0.9049], ["O", 0.2921, 0.9447, 0.5152], ["O", 0.6902, 0.6146, 0.6852], ["Pr", 0.311, 0.6986, 0.5577], ["O", 0.8279, 0.0701, 0.3166], ["Sc", 0.743, 0.5863, 0.5162], ["O", 0.2249, 0.8003, 0.7075], ["O", 0.4985, 0.8198, 0.5464], ["O", 0.9695, 0.942, 0.0809], ["O", 0.7248, 0.9058, 0.6755], ["O", 0.9047, 0.0665, 0.904], ["Pr", 0.4806, 0.9979, 0.4558], ["Pr", 0.3928, 0.2398, 0.2248], ["Sc", 0.0713, 0.4704, 0.4768], ["Pr", 0.2536, 0.5533, 0.2697], ["O", 0.1249, 0.1172, 0.571], ["Pr", 0.7668, 0.2395, 0.4213], ["O", 0.0671, 0.6622, 0.2984], ["O", 0.3887, 0.046, 0.297], ["O", 0.8342, 0.7466, 0.5297], ["O", 0.7514, 0.2422, 0.0221], ["Sc", 0.0288, 0.2726, 0.2734], ["Pr", 0.5236, 0.5431, 0.1264], ["O", 0.4102, 0.2964, 0.593], ["Pr", 0.6124, 0.8271, 0.9562], ["O", 0.2122, 0.596, 0.7908]]}, "run_times": ["r²SCAN and HSE06 on the channel's crystal in our DFT code (8 atoms): 8 s on 16 vCPUs (Intel Xeon).", "melt, quench and vibrations of the glass with PET-MAD, 6 runs (100 atoms): 1,997 to 2,659 s each on 4 vCPUs (AMD EPYC).", "r²SCAN relaxation of the glass in our DFT code, 6 runs (100 atoms): 139 to 370 s each on 16 vCPUs (AMD EPYC, Intel Xeon).", "levels of the glass in our DFT code, once with HSE06 and twice with dielectric-dependent PBE0, 6 runs (100 atoms): 253 to 613 s each on 16 vCPUs (AMD EPYC, Intel Xeon).", "melt and quench of the insulator on the channel with PET-MAD, 10 runs (275 atoms): 753 to 2,387 s each on 16 vCPUs (AMD EPYC, Intel Xeon).", "r²SCAN relaxation of the stack in our DFT code, 10 runs (371 atoms): 237 to 922 s each on 16 vCPUs (AMD EPYC, Intel Xeon)."]}